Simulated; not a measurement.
{"formula": "CsLiReBr6", "space_group": "P-31c", "property": "magnetic ground state among collinear orders", "method": {"name": "r²SCAN+rVV10", "program": "dft", "known_error": "On insulators without a U in our tests, it told rightly whether a magnet has a net moment or is an antiferromagnet in 124 of 135, missed measured ordered moments by 0.4 μB on average, and gave an order to 9 of 22 that really have none. Its competing phases and elements may have used any of our builds. Put on one zero, their energies agreed within 0.13 meV per atom in nine of ten, but about one magnetic run in fifty ended in another state."}, "notes": ["The moments are spins alone, and a site's is that within a sphere whose radius is about 0.4 of its atom's shortest bond. That holds only a third to three quarters of a 4d or 5d ion's spin.", "The values with spin–orbit coupling rest on a further run, with no atom moved and the spins started along c. All the others leave it out.", "Without a U, the gap in r²SCAN+rVV10 of a compound with moments on an open d shell can be several times too narrow.", "With spin–orbit coupling a gap in r²SCAN+rVV10 is usually too narrow, so it needn't be nearer the real one than the gap without.", "The magnetic orders were compared without spin–orbit coupling, which is strong on Re, and can change which is lowest.", "The nearest spins form triangles, whose three spins can't all be opposed. So a non-collinear order, which this search leaves out, may be lower."], "caution": "Some of these results are doubtful; see the notes after them.", "values": {"magnetic_order": "antiferromagnetic", "kind_of_order_is_decided_in_this_method": true, "net_moment_μB_per_formula_unit": 0.0, "site_moments_μB": {"Re": [1.97, -1.97], "Br": [0.04, -0.04]}, "with_spin_orbit": {"sizes_of_spin_moments_μB": {"Re": 1.92}}, "without_it_on_the_same_k_points": {"sizes_of_spin_moments_μB": {"Re": 1.97}}, "list_of_orders": [{"order": "the ground state's order (spins opposed in 2/3 of the Re–Re pairs at 6.72 Å and 1/3 at 9.01 Å)", "energy_meV_per_magnetic_atom": -4.8}, {"order": "spins opposed in 2/3 of the Re–Re pairs at 6.72 Å and half at 9.01 Å", "energy_meV_per_magnetic_atom": -4.6}, {"order": "spins opposed in 2/3 of the Re–Re pairs at 6.72 Å and 2/3 at 9.01 Å", "energy_meV_per_magnetic_atom": -4.5}, {"order": "spins opposed in none of the Re–Re pairs at 6.72 Å and all at 9.01 Å", "energy_meV_per_magnetic_atom": -0.4}, {"order": "parallel spins", "energy_meV_per_magnetic_atom": 0}]}, "structure": {"cell": {"a": 6.712, "c": 16.265}, "sites": [["Cs", "2b", 0, 0, 0], ["Li", "2c", "1/3", "2/3", 0.25], ["Re", "2d", "2/3", "1/3", 0.25], ["Br", "12i", 0.0192, 0.3696, 0.6604]], "relaxed_in": "r²SCAN+rVV10", "starting_structure": "a calculated one from the Alexandria database"}, "ground_state": {"method": "r²SCAN+rVV10", "program": "dft", "energy_above_hull_meV_per_atom": 80}, "notes_on_the_results": {"notes": ["By their coarse meshes of k-points, the list's energies can be several meV off.", "Spins are opposed in 2/3 of the Re–Re pairs at 6.71 Å and in 1/3 at 9.01 Å. The spins form (100) layers 1.9 to 3.9 Å apart, two up and two down. With its spins parallel, the net moment is 3.00 μB per formula unit, which counts the spin outside the spheres too.", "This is the lowest state found from seven collinear starts. The list's distances and energies, per Re, are from rougher runs with fewer k-points, on the structure relaxed from parallel spins. With the two compared states relaxed and with the full k-points, this state lies 4.7 meV per Re below parallel spins. The list leaves out further states, from −0.2 up.", "The ground state's band edges weren't searched for again with spin–orbit coupling, so its gap with that may be too wide."]}}